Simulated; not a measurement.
{"formula": "TaNi3", "space_group": "P2_1/m", "property": "Bader charges", "method": {"name": "r²SCAN, with Bader's analysis of the density", "program": "our DFT code", "known_error": "In our tests on over 100 crystals, our DFT code's and VASP's mean charges of an element differed by 0.01 e in the median, and by about 0.3 e at most, in perchlorates, where our DFT code's match a calculation with all the electrons."}, "notes": ["A Bader charge is not an oxidation state: in a salt it's usually smaller, and in an alloy it also counts how the atoms share the space.", "Our own script averages the atoms' charges, and gives any maximum of the density on a bond between two like atoms of a non-metal or metalloid to those atoms.", "Electrons between the atoms, as in an electride, count as an atom's unless the density has a maximum there.", "The values leave out spin–orbit coupling."], "structure": {"cell": {"a": 4.5, "b": 5.073, "c": 8.562, "beta": 100.86}, "sites": [["Ta", "2e", 0.1122, 0.25, 0.3782], ["Ta", "2e", 0.2896, 0.25, 0.8725], ["Ni", "2e", 0.7013, 0.25, 0.1266], ["Ni", "2e", 0.8661, 0.25, 0.6238], ["Ni", "4f", 0.2053, 0.0013, 0.1233], ["Ni", "4f", 0.3864, 0.5026, 0.6268]], "relaxed_in": "r²SCAN", "starting_structure": "a calculated one from the Materials Project"}, "values": {"mean_charges_e": {"Ta": 1.35, "Ni": -0.45}, "mean_basin_volumes_Å3": {"Ta": 12.5, "Ni": 11.8}}, "ground_state": {"method": "r²SCAN", "program": "our DFT code", "energy_above_hull_meV_per_atom": 0, "magnetic_order": "none"}, "run_times": {"this_property": ["Our DFT code, r²SCAN single point with Bader charges (16 atoms, 440 k-points): 35 s on 16 vCPUs (AMD EPYC)."]}}